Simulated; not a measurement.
{"formula": "MgNi2Bi4", "space_group": "Cmcm", "property": "orbital make-up of the electronic states", "method": {"name": "r²SCAN+rVV10, with Löwdin's projections of the states", "program": "our DFT code", "known_error": "In our tests on 61 crystals, our DFT code and VASP agreed within 0.05 eV on a centre and 1 point on a share nine times in ten, but another choice of orbitals often changes a share by 10 to 60% of itself, and typically moves a centre by 0.1 eV, or by 0.3 for an early metal's d and 0.7 for a metal's p."}, "notes": ["Our DFT code projects the states on free atoms' orbitals, made orthogonal by Löwdin's method, and our own script averages over energy, so counts and shares are approximate.", "A shell's centre is the mean energy of the middle 80% of its filled states, over all its element's atoms, and its marks are the means around their 10% and 90% points. Its count includes its share of the bonds, so a formally empty shell has one too.", "Energies are from the Fermi level, and states are counted down to −12 eV, or −17 for Bi 6s and Bi 6p. A shell may have gaps between its marks, so its centre is a mean and needn't be a level. Weight in a distant band can pull a mark far out, and the centre too.", "Densities of states are of both spins, and are converged to about 5%, except beside narrow peaks and in dips. Those at the Fermi level are averaged over about 0.1 eV, so beside a steep edge they take in its tail.", "The rest of the states lies in shells that aren't named, such as most elements' outer s, or in no orbital, as between the atoms. Most metals' empty p shells aren't projected on, so their neighbours' counts and shares take in part of that weight.", "These states are calculated without spin–orbit coupling, which would split Bi 6p."], "structure": {"cell": {"a": 3.998, "b": 13.25, "c": 12.659}, "sites": [["Mg", "4c", 0, 0.203, 0.25], ["Ni", "4c", 0, 0.0103, 0.25], ["Ni", "4c", 0, 0.3954, 0.25], ["Bi", "8f", 0, 0.1584, 0.6192], ["Bi", "8f", 0, 0.4361, 0.6173]], "relaxed_in": "r²SCAN+rVV10", "starting_structure": "a calculated one from the Open Quantum Materials Database"}, "values": {"filled_shells": {"Ni 3d": {"electrons_per_atom": 9.0, "centre_eV": -2.1, "lower_mark_eV": -3.4, "upper_mark_eV": -1.0}, "Bi 6s": {"electrons_per_atom": 1.9, "centre_eV": -11.07, "lower_mark_eV": -12.6, "upper_mark_eV": -6.2}, "Bi 6p": {"electrons_per_atom": 3.4, "centre_eV": -3.11, "lower_mark_eV": -6.2, "upper_mark_eV": -0.8}}, "states_at_the_fermi_level_per_eV_per_atom": 0.41, "mean_states_per_eV_per_atom_in_ranges_from_the_fermi_level": {"−1.5 to 0 eV": 0.74, "−0.3 to 0 eV": 0.48, "0 to 0.3 eV": 0.39, "0 to 1.5 eV": 0.43}, "shares_at_the_fermi_level_percent": {"Bi 6p": 58, "Ni 3d": 32, "Bi 6s": 4, "the rest": 7}, "states_at_the_fermi_level_per_eV_per_atom_of_its_element": {"Ni 3d": 0.46, "Bi 6s": 0.027, "Bi 6p": 0.42}}, "ground_state": {"method": "r²SCAN+rVV10", "program": "our DFT code", "energy_above_hull_meV_per_atom": 0, "magnetic_order": "none"}, "notes_on_the_results": {"notes": ["Within 1.5 eV of the Fermi level the density of states, per eV and atom and averaged over about 0.1 eV, is highest (1.80) at −1.45 eV. Within 1.5 eV of the Fermi level it is lowest (0.36) at −0.45 eV."]}, "run_times": {"this_property": ["Our DFT code, r²SCAN+rVV10 single point with density of states (14 atoms, 243 k-points, 1,734-point k-mesh for the density of states): 76 s on 16 vCPUs (AMD EPYC)."]}}